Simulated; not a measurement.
{"formula": "In2O(PO4)", "space_group": "P-1", "property": "point defect", "of": {"defect": "Cl on O's site", "site": ["O", "2i", 0.2559, 0.9865, 0.0359]}, "method": {"name": "HSE06 supercell at one k-point, with the atoms held where r²SCAN left them after a search in PBEsol, and corrected for its size", "program": "VASP 6.6.1, with our DFT code for the band gap and the permittivities, and pydefect 0.10.1 for the correction", "known_error": "Twenty donors' levels were 0.13 eV from measured ones on average, but the eight deeper than 0.1 eV were 0.3 off and the worst 1.2."}, "notes": ["Only the nearest neighbours are listed, so longer bonds may be left out.", "The remaining notes are on the crystal's structure and ground state.", "The gap in r²SCAN is typically 20 to 30% too narrow, by our tests."], "caution": "Some of these results are doubtful; see the notes after them.", "structure": {"cell": {"a": 5.259, "b": 6.368, "c": 6.832, "alpha": 107.64, "beta": 109.26, "gamma": 95.76}, "sites": [["In", "2i", 0.0693, 0.2878, 0.0127], ["In", "2i", 0.3332, 0.8689, 0.7297], ["P", "2i", 0.334, 0.3195, 0.6042], ["O", "2i", 0.1014, 0.3064, 0.3896], ["O", "2i", 0.2085, 0.1752, 0.7112], ["O", "2i", 0.2559, 0.9865, 0.0359], ["O", "2i", 0.4216, 0.7674, 0.4375], ["O", "2i", 0.4434, 0.5639, 0.7749]], "relaxed_in": "r²SCAN", "starting_structure": "a measured one from the Crystallography Open Database"}, "values": {"host_band_gap_eV": 3.35, "stable_charges": [1, 0], "further_charges_may_be_stable": true, "transition_levels": [{"charges": "+1/0", "above_valence_band_eV": null, "below_conduction_band_eV": null}]}, "ground_state": {"method": "r²SCAN", "program": "our DFT code", "energy_above_hull_meV_per_atom": 0, "magnetic_order": "none"}, "notes_on_the_results": {"notes": ["Charges from +1 to −1 were calculated, in a supercell of 80 atoms whose images lie 10.5 Å apart. There, at one mean-value k-point, away from Γ, VASP relaxed twelve defect structures with PBEsol, and then, with r²SCAN, the best at each charge that the defect held. A relaxation stops, often at its first step in the second functional, once it is predicted to gain under 4 meV more in the first or 8 meV in the second, and that gain is counted. One that runs out of steps may have up to 50 meV left. The size correction (after Kumagai and Oba) uses a static permittivity of 11.3 to 13.2 by axis. Of three sites it is on the one that is lowest at a charge of +1, by 1.37 and 1.75 eV in PBEsol. Its other charges were started only there, and on another site its levels may differ. Of the five sites that O has, only three were calculated.", "VASP then ran HSE06 on two of the defect's structures and on the perfect cell, with the atoms held. Those are the states that were stable in r²SCAN or might become so, and the hybrid hasn't tested any other charge. The valence-band top is the perfect cell's highest level, moved by r²SCAN's step from its k-point to the true top, and the gap of 3.3 eV is HSE06's by our DFT code.", "As the Fermi level rises through the gap, the defect's charge goes from +1 to 0. (+1/0) isn't settled: at a charge of 0, the study in r²SCAN, with self-interaction taken out, traps its electron, and the hybrid binds it less than that study does, and by under 0.6 eV if at all, on a structure from that study. It isn't known whether the defect can turn negative.", "Counting from the valence-band top, the study from r²SCAN's energies, in the same gap, has (+1/0) at 2.90 eV. That study's energy at a charge of 0 isn't plain r²SCAN's, whose self-interaction tends to spread a carrier. The trapped electron's energy is taken from its orbital, as calculated in the same structure without that carrier. Not all of that study's levels are settled.", "At a charge of +1, it has 4 In at 2.45 to 2.78 Å and 5 O at 2.67 to 2.98 Å, where O had 4 In at 2.12 to 2.26 Å and 5 O at 2.61 to 3.05 Å, and lies 0.4 Å off the site.", "With self-interaction taken out, the study in r²SCAN traps an electron 0.44 eV from the conduction-band bottom, at a charge of 0. Methods can differ by half an eV or more on such a carrier, even on one structure.", "At a charge of −1 the extra electrons spread widely from each of the search's usual starting structures that settled in PBEsol, whose conduction band lies too low. So four distorted starting structures were relaxed again at a k-point where that band lies 0.60 eV higher. None gave a settled structure with those electrons localised in the gap. A DX centre isn't ruled out.", "These further numbers aren't settled. A state at a charge of 0 isn't counted, since a carrier is bound less than in r²SCAN with its self-interaction taken out. If it is counted, then by HSE06's own states, at +1 and 0, (+1/0) lies 0.06 eV below the conduction-band bottom. The energy of so spread an electron depends on the cell. At its one k-point, the perfect crystal's lowest empty level lies 0.12 eV above the conduction-band bottom, and the electron gains up to 0.13 eV by exchange with itself.", "No starting structure put a second electron into the first one's distortion, so a state with two may lie lower than any here, which would deepen its level or add one.", "HSE06 often makes so wide a gap too narrow, by a few tenths of an eV or, in the widest, by over 2 eV, so levels may lie further from one edge or both than is given, and one just inside the true gap may be missed."]}, "run_times": {"this_property": ["Our DFT code, r²SCAN single point (16 atoms, 48 k-points): 12 s on 4 vCPUs (AMD EPYC).", "Our DFT code, HSE06 single point with band energies (16 atoms, 48 k-points, bands at 2 k-points): 2.2 min on 16 vCPUs (AMD EPYC).", "Our DFT code, r²SCAN single point with band energies (16 atoms, 120 k-points, bands at 4 k-points): 8 s on 16 vCPUs (AMD EPYC).", "Our DFT code, r²SCAN DFPT Γ-point phonons, permittivity and Born charges with their ground state (16 atoms, 80 k-points, further k-points of its own for the field's response): 50 s on 16 vCPUs (AMD EPYC).", "pydefect, finite-size charge corrections, 19 runs: 2 to 4 s each on 4 vCPUs, summing to 49 s.", "Its runs, timed or not, include those on the perfect crystal, and the semilocal search for the defect's structures."]}}